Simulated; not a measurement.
{"formula": "Ba2InSbO6", "space_group": "Fm-3m", "property": "point defect", "of": {"defect": "Ho on In's site"}, "method": {"name": "r²SCAN supercell at one k-point, searched from several starting structures in PBEsol, corrected for its size, and set against HSE06's band edges, with the 4f electrons of Ho held in the core, as many as Ho³⁺ has", "program": "VASP 6.6.1, with our DFT code for the band edges and the permittivity, and pydefect 0.10.1 for the correction", "known_error": "This sort of defect wasn't checked systematically, but donors' levels deeper than 0.1 eV were 0.4 eV from measured ones on average, and anion vacancies' 0.6 eV; any level at which the 4f shell of Ho gains or loses an electron is missing, and so is any charge that needs one; formation energies were 0.5 eV off for Schottky and Frenkel pairs, nearly all in halides, and a like calculation of neutral oxygen vacancies was 0.8 eV off."}, "notes": ["The 4f electrons of Ho are held in the core, so any band edge, level or trapping that they would bring is left out.", "O₂ is taken as no richer than at 1000 K and 1 bar, and all else is at 0 K.", "An electron that might trap itself beside it wasn't sought. Only the nearest neighbours are listed, so longer bonds may be left out. HSE06 often makes so wide a gap too narrow, by a few tenths of an eV or, in the widest, by over 2 eV, so levels may lie further from one edge or both than is given, and one just inside the true gap may be missed. The edges' error also passes into the formation energies of charged states, and of those with a shallow or localised carrier.", "The remaining notes are on the crystal's structure and ground state.", "The gap of an oxide of Zn, Cd, In or tetravalent Sn in r²SCAN is often half the real one."], "caution": "Some of these results are doubtful; see the notes after them.", "structure": {"cell": {"a": 8.291}, "sites": [["Ba", "8c", 0.25, 0.25, 0.25], ["In", "4a", 0, 0, 0], ["Sb", "4b", 0.5, 0.5, 0.5], ["O", "24e", 0.26, 0, 0]], "relaxed_in": "r²SCAN", "starting_structure": "a calculated one from the Materials Cloud three-dimensional crystals database, as copied in the data set Massive Atomic Diversity"}, "values": {"host_band_gap_eV": 2.62, "stable_charges": [0], "transition_levels": [], "formation_energy_with_fermi_level_at_valence_band_top_eV": {"0": 0.03}, "formation_energy_with_fermi_level_in_mid_gap_eV": 0.03, "growth_for_these_energies": {"favours_the_defect": "most", "chemical_potentials_from_elements_at_0_K_eV": {"Ho": -8.64, "In": -2.98}, "in_equilibrium_with": ["solid Ba₂HoSbO₆ from the Materials Project"]}}, "ground_state": {"method": "r²SCAN", "program": "our DFT code", "energy_above_hull_meV_per_atom": 0, "magnetic_order": "none"}, "notes_on_the_results": {"notes": ["Charges from +2 to −2 were calculated, in a supercell of 60 atoms whose images lie 10.2 Å apart. There, at one mean-value k-point, away from Γ, VASP relaxed 16 defect structures with PBEsol, and then, with r²SCAN, the best at each charge that the defect held. A relaxation stops, often at its first step in the second functional, once it is predicted to gain under 4 meV more in the first or 8 meV in the second, and that gain is counted. One that runs out of steps may have up to 50 meV left. The size correction (after Kumagai and Oba) uses a static permittivity of 18.2.", "Aligned by the mean electrostatic potential, HSE06's valence-band top lies 0.83 eV below r²SCAN's, and its conduction-band bottom 0.21 eV above r²SCAN's, whose gap is 1.57 eV with the supercell's settings. These values leave out spin–orbit coupling, which hardly changes the ground state's gap. Unless it is said below, a deep level stays put while those edges move, so its depth changes by that edge's shift.", "At a charge of 0, it has 6 O at 2.19 Å, where In had 6 O at 2.16 Å. At a charge of +1 the defect has the localised hole. It is shared by two O, which close from 2.80 to 2.58 Å and hold 55% and 22% of its orbital.", "At a charge of +2 it or the atoms near it can rearrange, but the best such structure that was found misses being stable by 0.75 eV where it comes nearest: it has 6 O at 2.09 to 2.29 Å, where In had 6 O at 2.16 Å, and one O atom has moved 1.7 Å off its site, and two O have formed a bond of 1.51 Å.", "The following capture's numbers are only for information, and aren't settled, since the energy of one of its two charges isn't. At a charge of +1 the defect can capture an electron from the conduction-band bottom, which frees 2.30 eV. The atoms then move, by 2.4 amu^½ Å in mass-weighted distance, and give 0.86 eV to phonons, so the emission peaks at 1.44 eV. Of that relaxation, 0.34 eV is the correction for the cell's size, mostly for the ions' polarisation beyond it. The motion and its forces are only those within the cell. By the forces that set off that motion, the phonons' mean energy is 50 meV, and so the Huang–Rhys factor is 17. That makes the band 0.49 eV wide at half its height in the cold, and 0.57 eV at 300 K. The two states' parabolas cross 0.61 eV up, which is the classical barrier to capture without light. Any error in HSE06's gap passes into these energies.", "A hole traps itself beside it by 0.31 eV, and in the perfect crystal by 0.28 eV, so the defect hardly binds it, and the energy and levels at a charge of +1 aren't counted.", "These numbers aren't settled, and are only for information. With the Fermi level at the valence-band top, the formation energy came out at 0.46 eV at a charge of +2 and −0.29 eV at +1. A localised carrier's energy is from an orbital of the distorted cell without it, and moves with its band edge from r²SCAN to HSE06. Counted from the valence-band top, the runs put the level (+1/0) at 0.31 eV."]}, "run_times": {"this_property": ["Our DFT code, HSE06 single point (10 atoms, 4×4×4 k-mesh): 19 s on 16 vCPUs (AMD EPYC).", "Our DFT code, r²SCAN single point with band energies (10 atoms, 5×5×5 k-mesh, bands at 4 k-points): 6 s on 4 vCPUs (AMD EPYC).", "Our DFT code, r²SCAN DFPT Γ-point phonons, permittivity and Born charges with their ground state (10 atoms, 5×5×5 k-mesh, further k-points of its own for the field's response): 25 s on 16 vCPUs (AMD EPYC).", "pydefect, finite-size charge corrections, 16 runs: 1 to 3 s each on 4 vCPUs (AMD EPYC), summing to 33 s.", "Its runs, timed or not, include those on the perfect crystal, and any on an element, but not those behind its hull of competing phases."]}}